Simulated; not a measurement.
{"formula": "CuScSe2", "space_group": "P3m1", "property": "band gap under pressure", "method": {"name": "r²SCAN, from cells of slightly less and more volume with the shape and atoms relaxed, at 0 K", "program": "dft", "known_error": "In our tests of r²SCAN on nine mostly stiff crystals without moments, the gap's dE/d ln V was on average 1.0 eV from the measured one and its dE/dP 7 meV per GPa, though a soft crystal's error per GPa can be many times that."}, "notes": ["The remaining notes are on the crystal's structure and ground state.", "r²SCAN puts Cu's and Ag's filled d levels too high, so such a compound's gap is typically 0.6 to 1.1 eV too narrow, and can close."], "caution": "Some of these results are doubtful; see the notes after them.", "structure": {"cell": {"a": 3.916, "c": 6.296}, "sites": [["Cu", "1a", 0, 0, 0], ["Sc", "1b", "1/3", "2/3", 0.3947], ["Se", "1a", 0, 0, 0.6207], ["Se", "1c", "2/3", "1/3", 0.1353]], "relaxed_in": "r²SCAN", "starting_structure": "a calculated one from the Materials Project"}, "values": {"gap_slope_with_pressure_meV_per_GPa": -18.7, "gap_slope_with_log_volume_eV": 1.42, "least_direct_gap_slope_with_log_volume_eV": 0.06, "hydrostatic_bulk_modulus_GPa": 76.1}, "ground_state": {"method": "r²SCAN", "program": "dft", "energy_above_hull_meV_per_atom": 12, "band_gap_eV": 0.86, "magnetic_order": "none"}, "notes_on_the_results": {"notes": ["With 2% less and more volume (steps of 0.02 in ln V), and the shape and atoms relaxed, the pressure changes by +1.60 and −1.45 GPa, which is a bulk modulus of 76.1 GPa. Each 1% of volume changes a by 0.32% and c by 0.37%.", "The r²SCAN gap changes by −28 meV when squeezed and by +28 meV when stretched, so dE/d ln V is 1.42 eV and dE/dP is −18.7 meV per GPa.", "The least direct gap changes by −1 meV when squeezed and by +1 meV when stretched, so its dE/d ln V is 0.06 eV and its dE/dP is −0.8 meV per GPa.", "A slope of under 1 eV in the volume is within the method's error, so even its sign is unsure.", "The remaining notes are on the crystal's structure and ground state.", "The crystal lies 12 meV per atom above another structure of this formula, one from the Materials Project in space group C2/m."]}, "run_times": {"this_property": ["r²SCAN relaxation in a fixed cell, 5 runs (4 atoms, 450 k-points): from 9 s (1 step) to 19 s (4 steps) on 4 vCPUs (AMD EPYC), summing to 69 s.", "r²SCAN single point with band energies, 3 runs (4 atoms, bands at 39 k-points): from 7 s (320 k-points) to 7 s (288 k-points) on 4 vCPUs (AMD EPYC), summing to 21 s.", "Together these used 6.0 vCPU-minutes."]}}